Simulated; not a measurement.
{"subject": "Segregation of Ti in place of Al to the Σ9 (221)[1-10] symmetric tilt boundary of RuAl (CsCl type)", "series": ["Guests in place of Al at the Σ9 (221)[1-10] symmetric tilt boundary of RuAl (CsCl type), in which the guest changes", "Ti in place of Al at the grain boundaries of RuAl (CsCl type), in which the boundary changes"], "method": "Plane-wave PAW r²SCAN, at a cutoff of 450 eV, with no spin–orbit coupling, zero-point energy or entropy. The periodic cell has 144 sites and one guest for every 0.80 nm² of the boundary, 8.9 Å from its images. Its size is fixed, and its second boundary, whose atoms are held, is 12.2 Å away. The learned potential PET-MAD proposed forms at the boundary from 36 starts. r²SCAN relaxed 5 of those forms, mostly the likeliest to be lowest. The perfect crystal, in a cell of 128 sites, was searched likewise. Throughout, the perfect crystal included, the guest replaces one Al atom. It may prefer another sort of site, which isn't compared here. A guest beside a vacancy wasn't tried, and a large one may lie lower there. Relaxations ran to 0.015 eV/Å, looser than the program's default, on 5 k-points with a Gaussian smearing of 0.25 eV. Each energy is a single point on 30 k-points, at a smearing of 0.15 eV, with a search for lower electronic states, extrapolated to no smearing. In those the program solves a few k-points and interpolates to the rest, which isn't its default, and the search's trials take a coarser mesh. The other cells' meshes are about as dense. The other methods are such single points on r²SCAN's lowest structures, scaled to their own volume of RuAl: PBEsol (360 eV, lengths × 0.9975) and RPBE (360 eV, lengths × 1.0131). Neighbours are an element's atoms up to 1.25 times as far as its nearest. A segregation energy is a form's energy less that of the guest's lowest form in the perfect crystal, so a negative one means that the boundary binds it. Whether the guest would dissolve or precipitate isn't tested.", "known_errors": "In our tests on 6 cases in conducting compounds, twice the area moved the lowest segregation energy by 0.03 eV on average (3% of the mean size, and at most 0.05 eV), and the change in the work of separation by 0.02 eV on average (2% of the mean size, and at most 0.03 eV). Harder searches on other potentials found a form over 0.05 eV lower, in the bulk or at the boundary, in 1 of 20 random cases, and on the faces in 1 of 20. The wider cells were of NiAl, RuAl and TiN, the searches were in those, ZrN and TaN, and neither had a silicide or an antisite.", "lab_check": "Too few measurements could be compared to pass or fail our segregation energies in conducting compounds. Against the only one, a loosely measured free energy in NiAl, r²SCAN bound the guest too strongly, by 438% of the measured size.", "clean_boundary": {"method": "r²SCAN", "crystal": "CsCl type", "sigma": 9, "disorientation_deg": 38.94, "energy_J_m2": 1.582, "excess_volume_A": 0.28, "work_of_separation_J_m2": 3.98, "roomiest_hole_radius_A": 2.03, "roomiest_hole_radius_in_the_bulk_A": 1.67, "repeat_in_coincidence_cells": 1, "found_by": "A search of 1,009 trials on interatomic potentials, ranked by the learned PET-MAD, varied the grains' slide, the boundary's number of atoms and its repeat, at the crystal's composition. r²SCAN relaxed the lowest candidates, and this is the lowest of those that ended soundly, or the simplest that ties with it. Another form lies within 3% of its energy."}, "in_the_perfect_crystal": [{"form": "in place of Al", "r²SCAN": {"site_without_the_guest": {"neighbours": "8 Ru at a mean 2.58 Å and 6 Al at a mean 2.98 Å", "Voronoi_volume_A3": 13.3}, "guest_to_neighbours_A": {"Ru": [2.61, 2.61, 2.61, 2.61, 2.61, 2.61, 2.61, 2.61], "Al": [2.98, 2.98, 2.98, 2.98, 2.98, 2.98]}, "guest_Voronoi_volume_A3": 13.5, "largest_move_of_the_host_A": 0.02, "guest_Bader_charge_e": 1.5, "guest_Hirshfeld_moment_muB": 0.0}, "PBEsol": {"guest_Hirshfeld_moment_muB": 0.0}, "RPBE": {"guest_Hirshfeld_moment_muB": 0.0}}], "at_the_boundary": [{"form": "in place of Al, on the plane (the roomiest site)", "such_places_per_nm2": 3.75, "r²SCAN": {"site_without_the_guest": {"neighbours": "10 Ru at a mean 2.82 Å and 7 Al at a mean 3.35 Å", "Voronoi_volume_A3": 16.3}, "guest_to_neighbours_A": {"Ru": [2.51, 2.52, 2.75, 2.75, 2.83, 2.84, 2.93, 2.96, 3.1], "Al": [2.93, 3.26, 3.37, 3.37, 3.38, 3.55, 3.56]}, "guest_Voronoi_volume_A3": 16.3, "largest_move_of_the_host_A": 0.05, "guest_Bader_charge_e": 1.49, "guest_Hirshfeld_moment_muB": 0.0, "segregation_energy_eV": 0.05}, "PBEsol": {"guest_Hirshfeld_moment_muB": 0.0}, "RPBE": {"guest_Hirshfeld_moment_muB": 0.0}}, {"form": "in place of Al, 1.7 Å from the plane", "such_places_per_nm2": 7.49, "r²SCAN": {"site_without_the_guest": {"neighbours": "7 Ru at a mean 2.60 Å and 7 Al at a mean 3.00 Å", "Voronoi_volume_A3": 14.1}, "guest_to_neighbours_A": {"Ru": [2.48, 2.58, 2.65, 2.65, 2.67, 2.68, 2.75], "Al": [2.8, 2.8, 2.92, 2.97, 2.97, 3.11, 3.34]}, "guest_Voronoi_volume_A3": 14.5, "largest_move_of_the_host_A": 0.18, "guest_Bader_charge_e": 1.47, "guest_Hirshfeld_moment_muB": 0.0, "segregation_energy_eV": 0.1}}, {"form": "in place of Al, 2.6 Å from the plane", "such_places_per_nm2": 7.49, "r²SCAN": {"site_without_the_guest": {"neighbours": "8 Ru at a mean 2.57 Å and 6 Al at a mean 3.13 Å", "Voronoi_volume_A3": 13.3}, "guest_to_neighbours_A": {"Ru": [2.51, 2.56, 2.56, 2.56, 2.58, 2.61, 2.61, 2.78], "Al": [2.9, 2.97, 2.97, 3.03, 3.29, 3.29]}, "guest_Voronoi_volume_A3": 13.6, "largest_move_of_the_host_A": 0.21, "guest_Bader_charge_e": 1.47, "guest_Hirshfeld_moment_muB": 0.0, "segregation_energy_eV": 0.24}}, {"form": "in place of Al, on the plane (the tightest site)", "such_places_per_nm2": 3.75, "r²SCAN": {"site_without_the_guest": {"neighbours": "6 Ru at a mean 2.48 Å and 5 Al at a mean 2.78 Å", "Voronoi_volume_A3": 12.7}, "guest_to_neighbours_A": {"Ru": [2.37, 2.37, 2.48, 2.48, 2.59, 2.59], "Al": [2.78, 2.78, 2.78, 2.78, 2.93]}, "guest_Voronoi_volume_A3": 12.9, "largest_move_of_the_host_A": 0.04, "guest_Bader_charge_e": 1.3, "guest_Hirshfeld_moment_muB": 0.0, "segregation_energy_eV": 0.33}}], "lowest_form": {"segregation_energy_eV": {"r²SCAN": 0.05, "PBEsol": 0.06, "RPBE": 0.05}, "agreement": "In PBEsol the guest prefers the bulk. In r²SCAN and RPBE the value is within 0.05 eV of zero. They span 0.01 eV, or 17% of the largest."}, "cohesion": {"method": "The cell is parted at the weakest cut that was found for the clean boundary (others may be as weak) by 13 Å of vacuum, with a dipole correction, and relaxed. The change in the work of separation is the guest's energy on the faces less that in its lowest form at the boundary (Rice and Wang's measure), so a positive one strengthens it and a negative one embrittles it. This is ideal brittle parting, with no plasticity, and it matters only as far as the guest gathers there. r²SCAN relaxed 6 of the potential's forms on the faces.", "lab_check": "Too few measurements could be compared to pass or fail our changes to cohesion in conducting compounds. r²SCAN had the right sign for 0 of 2 guests that mechanical tests find to strengthen NiAl's boundaries, or for 2 of 2 with the guest left where the cut finds it. No other compound was checked.", "doubts": ["Some of these results are doubtful; see the notes after them."], "with_the_guest_in_its_lowest_form_on_or_just_under_either_face": {"form": "in place of Al, 2.8 Å beneath the outermost plane of a face that ends in Al and Ru", "r²SCAN": {"site_without_the_guest": {"neighbours": "8 Ru at a mean 2.58 Å and 6 Al at a mean 2.96 Å", "Voronoi_volume_A3": 13.2}, "guest_to_neighbours_A": {"Ru": [2.59, 2.59, 2.59, 2.6, 2.6, 2.61, 2.61, 2.66], "Al": [2.95, 2.96, 2.96, 2.97, 2.98, 2.98]}, "guest_Voronoi_volume_A3": 13.5, "largest_move_of_the_host_A": 0.08, "guest_Bader_charge_e": 1.5, "guest_Hirshfeld_moment_muB": 0.0, "change_in_work_function_eV": -0.02, "segregation_energy_eV": -0.01}, "PBEsol": {"guest_Hirshfeld_moment_muB": 0.0}, "RPBE": {"guest_Hirshfeld_moment_muB": 0.0}, "change_in_work_of_separation_eV_per_guest": {"r²SCAN": -0.06, "PBEsol": -0.07, "RPBE": -0.05}, "at_this_coverage": {"r²SCAN": {"J_m2": -0.01, "percent_of_the_clean_work": -0.3}}, "agreement": "In r²SCAN and PBEsol it lowers the work of separation of the boundary. In RPBE the value is within 0.05 eV of zero. They span 0.02 eV, or 29% of the largest."}, "with_the_guest_left_where_that_cut_finds_it": {"form": "in place of Al, 0.9 Å beneath the outermost plane of a face that ends in Al and Ru, though open to the vacuum", "r²SCAN": {"site_without_the_guest": {"neighbours": "6 Ru at a mean 2.56 Å and 4 Al at a mean 2.94 Å"}, "guest_to_neighbours_A": {"Ru": [2.49, 2.55, 2.55, 2.58, 2.61, 2.61], "Al": [2.94, 2.97, 2.98, 2.98]}, "largest_move_of_the_host_A": 0.06, "guest_Bader_charge_e": 1.36, "guest_Hirshfeld_moment_muB": 0.0, "change_in_work_function_eV": 0.0, "segregation_energy_eV": 0.38}, "PBEsol": {"guest_Hirshfeld_moment_muB": 0.0}, "RPBE": {"guest_Hirshfeld_moment_muB": 0.0}, "change_in_work_of_separation_eV_per_guest": {"r²SCAN": 0.32, "PBEsol": 0.26, "RPBE": 0.27}, "at_this_coverage": {"r²SCAN": {"J_m2": 0.06, "percent_of_the_clean_work": 1.6}}, "agreement": "The methods agree on the sign. In r²SCAN, PBEsol and RPBE it raises the work of this parting, which isn't the easiest. They span 0.06 eV, or 19% of the largest."}, "notes_on_the_results": {"doubts": ["In r²SCAN, PBEsol and RPBE, on the faces, the cell without the guest is magnetic, and the guest can change its moments.", "So its faces are metastable, and the value of a guest that disturbs them is unsure by up to about 0.4 eV."]}}, "structure": {"about": "The lowest form at the boundary, relaxed in r²SCAN, in Å, from the guest outwards. The boundary is normal to z.", "cell": [[6.328, 6.328, 0.0], [-6.328, 6.328, 0.0], [0.0, 0.0, 24.43]], "atoms": "Ti 0.00 0.00 0.00; Ru 2.10 -1.38 -0.11; Ru -2.10 -1.38 -0.11; Ru 2.14 1.29 1.14; Ru -2.14 1.29 1.14; Ru -2.12 1.29 -1.38; Ru 2.12 1.29 -1.38; Ru 0.00 -2.08 2.06; Al 0.00 -2.93 -0.12; Ru 0.00 0.72 2.87; Ru 0.00 -2.08 -2.29; Ru 0.00 0.71 -3.07; Al 0.00 2.86 1.56; Al 2.08 -0.78 2.53; Al -2.09 -0.78 2.53; Al 0.00 2.87 -1.78; Al 2.09 -0.79 -2.76; Al -2.09 -0.79 -2.76; Al -2.10 3.44 -0.11; Al 2.10 3.44 -0.12; Al 4.23 0.02 -0.14; Al -4.23 0.02 -0.13; Al 2.10 -3.45 1.57; Al -2.10 -3.45 1.57; Al 2.10 -3.45 -1.80; Al -2.10 -3.45 -1.80; Al 2.11 2.15 3.57; Al -2.11 2.15 3.57; Al 0.00 -1.36 4.53; Al 2.11 2.14 -3.80; Al -2.11 2.14 -3.80; Ru 0.00 4.94 -0.11; Al 0.00 -1.36 -4.76; Ru 4.21 -2.07 2.07; Ru -4.21 -2.07 2.07; Ru 4.22 0.70 2.83; Ru -4.22 0.70 2.83; Ru 0.00 -5.06 1.16; Ru 4.21 -2.08 -2.30; Ru -4.21 -2.08 -2.30; Ru 0.00 -5.06 -1.39; Ru 4.22 0.70 -3.06; Ru -4.22 0.70 -3.06; Ru 2.10 -2.80 4.04; Ru -2.11 -2.81 4.04; Ru 0.00 3.52 4.05; Ru 2.11 0.01 4.98; Ru -2.11 0.01 4.98; Al 0.00 -4.19 3.57; Ru 2.11 -2.81 -4.28; Ru -2.11 -2.81 -4.28; Ru 0.00 3.51 -4.28; Ru -2.11 0.01 -5.21; Ru 2.11 0.01 -5.21; Al 0.00 1.38 5.46; Al 0.00 -4.19 -3.80; Al 0.00 1.38 -5.68; Al 0.00 5.52 2.53; Al 0.00 5.52 -2.76; Al 4.21 -1.37 4.54; Al -4.22 -1.37 4.53; Al 4.22 -1.37 -4.76; Al -4.22 -1.37 -4.76; Ru 0.00 -3.50 5.99; Ru 2.11 2.83 6.00; Ru -2.11 2.83 6.00; Al 4.22 1.38 5.44; Al -4.22 1.38 5.44; Ru 0.00 -0.69 7.01; Ru 0.00 -3.50 -6.22; Ru 2.11 2.82 -6.22; Ru -2.11 2.82 -6.22; Al 2.11 -2.06 6.55; Al -2.11 -2.06 6.55; Al -4.22 1.38 -5.67; Al 4.22 1.38 -5.67; Ru 0.00 -0.69 -7.24; Al -2.11 -2.06 -6.78; Al 2.11 -2.06 -6.78; Al 2.11 0.69 7.46; Al -2.11 0.69 7.46; Al 0.00 4.27 6.55; Al -2.11 0.69 -7.69; Al 2.11 0.69 -7.69; Al 0.00 4.27 -6.78; Ru 0.00 -6.32 4.98; Ru 0.00 -6.32 -5.21; Ru 4.22 -0.69 7.01; Ru -4.22 -0.69 7.01; Ru 0.00 2.13 7.94; Ru 4.22 -0.69 -7.24; Ru -4.22 -0.69 -7.24; Ru 0.00 2.13 -8.17; Al 0.00 -2.82 8.42; Al 0.00 -2.82 -8.65; Ru 2.11 -4.20 7.94; Ru -2.11 -4.19 7.94; Al 0.00 -5.64 7.45; Al 2.11 3.51 8.42; Al -2.11 3.51 8.42; Ru -2.11 -4.19 -8.17; Ru 2.11 -4.20 -8.17; Al 0.00 0.12 9.45; Ru 2.11 -1.39 9.16; Ru -2.11 -1.39 9.16; Al 0.00 -5.64 -7.68; Al -2.11 3.51 -8.65; Al 2.11 3.51 -8.65; Al 0.00 0.12 -9.68; Ru -2.11 -1.39 -9.39; Ru 2.11 -1.39 -9.39; Ru 2.11 1.40 9.91; Ru -2.11 1.40 9.91; Al 4.22 0.12 9.45; Al -4.22 0.12 9.45; Ru 0.00 4.94 9.16; Ru -2.11 1.40 -10.14; Ru 2.11 1.40 -10.14; Al -4.22 0.12 -9.68; Al 4.22 0.12 -9.68; Ru 0.00 4.94 -9.39; Al 0.00 2.77 10.43; Ru 0.00 -1.96 10.84; Al 0.00 2.77 -10.66; Ru 0.00 -4.93 9.91; Al 2.11 -3.56 10.43; Al -2.11 -3.56 10.43; Ru 0.00 -1.96 -11.06; Ru 0.00 -4.93 -10.14; Al 2.11 -3.56 -10.66; Al -2.11 -3.56 -10.66; Ru 4.22 -1.96 10.84; Ru -4.22 -1.96 10.84; Ru 4.22 -1.96 -11.06; Ru -4.22 -1.96 -11.06; Ru 0.00 0.71 12.10; Al 2.11 -0.69 12.10; Al -2.11 -0.69 12.10; Al 2.11 2.22 12.10; Al -2.11 2.22 12.10; Al 0.00 -4.11 12.10; Ru 4.22 0.71 12.10; Ru -4.22 0.71 12.10; Al 0.00 5.64 12.10"}, "run_times": ["relaxations with the learned potential PET-MAD, which propose the guest's sites, 3 runs (128 to 144 atoms): 53 to 147 s each on 16 vCPUs (AMD EPYC).", "r²SCAN relaxation, 9 runs (128 to 144 atoms): 93 to 343 s each on 8 vCPUs (AMD EPYC, AMD EPYC 9755, Intel Xeon).", "r²SCAN single point, with a search for lower electronic states, in the DFT code, 5 runs (128 to 144 atoms): 162 to 2,034 s each on 16 vCPUs (AMD EPYC, Intel Xeon).", "r²SCAN single point, with a search for lower electronic states, in the DFT code, 3 runs (128 to 144 atoms): 29 to 94 s each on one H200.", "PBEsol stresses of the perfect crystal, for its lattice, in the DFT code (2 atoms): 5 s on 16 vCPUs (AMD EPYC).", "PBEsol single point, with a search for lower electronic states, in the DFT code, 3 runs (128 to 144 atoms): 149 to 277 s each on 16 vCPUs (AMD EPYC, Intel Xeon).", "PBEsol single point, with a search for lower electronic states, in the DFT code, 2 runs (128 to 144 atoms): 17 to 43 s each on one H200.", "RPBE stresses of the perfect crystal, for its lattice, in the DFT code (2 atoms): 5 s on 16 vCPUs (AMD EPYC).", "RPBE single point, with a search for lower electronic states, in the DFT code, 2 runs (128 to 144 atoms): 24 to 45 s each on one H200.", "RPBE single point, with a search for lower electronic states, in the DFT code, 3 runs (128 to 144 atoms): 21 to 58 s each on one H100.", "RPBE single point, with a search for lower electronic states, in the DFT code, 2 runs (144 atoms): 305 to 315 s each on 16 vCPUs (AMD EPYC, Intel Xeon).", "r²SCAN relaxation, 7 runs (144 atoms): 394 to 722 s each on 16 vCPUs (AMD EPYC, Intel Xeon).", "r²SCAN relaxation (144 atoms): 21 s on one H100.", "r²SCAN single point, with a search for lower electronic states, in the DFT code, 3 runs (144 atoms): 91 to 100 s each on one H100.", "PBEsol single point, with a search for lower electronic states, in the DFT code, 2 runs (144 atoms): 50 to 59 s each on one H100."]}